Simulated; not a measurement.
{"defect": "interstitial H", "place": "5.5 Å into the ZnO from interface 1, ZnO(11-20) under amorphous Al₂O₃", "stack": "amorphous Al₂O₃ on ZnO(11-20)", "series": ["interstitial H in a stack of amorphous Al₂O₃ on ZnO(11-20), by its depth at interface 1, ZnO(11-20) under amorphous Al₂O₃"], "model": "The clean cell has 253 atoms and is 11.2 × 10.4 Å in the plane. It repeats 13 Å of ZnO and 12 Å of amorphous Al₂O₃, with no vacuum. The periodic stack has 13 Å of ZnO(11-20), at its own lattice, and 12 Å of amorphous Al₂O₃, with two abrupt interfaces and no hydrogen. The glass was melted and quenched between the crystal's faces, with springs to keep the crystal whole, on the learned potential NEP89, and then annealed on the learned potential PET-MAD, while a restraint kept the layers from polarising along the normal. This one was chosen from 8 that r²SCAN relaxed, by their energies, gaps, built-in fields and odd coordinations. r²SCAN aged it by keeping whichever of 210 local disturbances lowered it without ordering the glass further, and relaxed its atoms and its period. One that lowered it by 0.3 eV, at rough settings, wasn't kept. It is one model of many possible local structures. The disorder of so small a cell leaves a built-in field of about 0.7 V/nm in the film, in HSE06, which shifts its levels with depth.", "method": "Plane-wave PAW DFT in our DFT code, with waves that fade out about a cutoff of 510 eV and end at 561, the one k-point (¼, ¼, ¼) and 0.01 eV of Gaussian smearing. The meta-GGA r²SCAN and the screened hybrid HSE06 each relaxed all the atoms, at a fixed lattice. The learned potential PET-MAD, which knows no charge, relaxed 70 starts near this site and proposed 32 forms. Rough neutral single points, and then the relaxed states' orbitals, suggested which charges could be stable with the Fermi level between about 0.0 and 2.8 eV on HSE06's scale below. No charge past ±4 was tried, nor past ±2 in a cell that differs from the clean one only by an O atom or an added H. r²SCAN relaxed the likeliest forms, and some that were built by rule, with the charge +1, 0 or −1. In each charge that it held, it also relaxed any new form among the lowest two that another learned potential found from those forms and 32 or more distortions. That search had two rounds, whose starts and forms are counted together, repeats included. The second had more and other distortions, and handed up to twice as many forms to r²SCAN. HSE06 relaxed the lowest of them and further starts, with the charge +1, 0 or −1. Each charge's lowest state was then solved again, in every functional, with a free spin and a search for lower electronic states. A charge counts only if it stays at the defect. Its periodic images are removed by this study's own solution of Komsa and Pasquarello's model, with a Gaussian charge and a fitted dipole between layers of calculated permittivity, lined up at the far atoms. As a check, HSE06 relaxed each state again in a cell of twice the area, without that search. A layer's band edges are calculated apart, in the same functional on a k-mesh, and lined up by the potential at its inner atoms. They are the bulk material's, and lack a thin layer's confinement, though a monolayer's are those of the lone sheet. A crystal's have r²SCAN's shift from spin–orbit coupling, which nothing else has, and a glass's lie in the tails of its bands. No energy has vibrations or temperature.", "known_errors": "Against 10 measured levels of dangling bonds at Si and SiC under SiO₂, HSE06 was 0.58 eV off on average (28% of the gap). That failed our check, as it did no better between like cases than predicting no change. On Si its +1/0 levels were on average 0.31 eV too low (28%), and its 0/−1 levels 0.13 eV too high (12%). On SiC those of a C adatom over a second-layer C, which may not be the measured centre, were 2.01 eV too high (62%). Against 46 measured levels of main-group defects in bulk crystals, placed in the middle of such stacks' channels, HSE06 gave a value for 43, and was 0.13 eV off on average (7% of the gap). That missed our marks, but beat predicting no change between like cases. Against 24 measured levels of transition metals placed likewise, HSE06 was 0.18 eV off on average (13% of the gap). That passed our check. Against 9 measured levels in insulators, which are less surely assigned, HSE06 gave a value for 7, and was 0.54 eV off on average (8% of the insulator's calculated gap), mostly too low. That missed our marks, but beat predicting no change between like cases. Against 36 measured valence offsets at insulators, HSE06 was 0.73 eV off on average (36% of their size), mostly too low. That missed our marks, but beat predicting no change between like cases. HSE06's isotropic hyperfine couplings were a median of 22% from 9 measured ones. That missed our marks, but beat predicting no change between like cases. This stack's HSE06 barrier for holes from ZnO into amorphous Al₂O₃, as a mean over its interfaces, is 0.93 eV (85%) under the median of 2 laboratories' measurements. A 4×4 k-mesh moved r²SCAN's formation energies of seven defects by up to 0.03 eV (about 1%) in a stack on Si that is 12 Å wide, and a Si vacancy's by 0.18 eV (about 5%) in one of 11 Å. The search for forms had one round unless the method says two, and it can miss a lower one, above all in a glass. After one round, a harder search put some charge over 0.1 eV lower in r²SCAN in 18 of 70 random defects, by 0.55 eV on average (19% of those formation energies) and up to 1.3. After two, a third round did so in 8 of 50 others, by 0.47 eV on average (23% of those formation energies) and up to 1.0. A state with fewer than two unpaired electrons had our DFT code's light search for lower electronic states, and its standard one lowered none of 180 such states. In 139 defects, VASP's r²SCAN levels on the same structures differed by 0.02 eV on average (0.8% of the first layer's HSE06 gap).", "notes": ["In charge +1 the atoms ended in different forms in HSE06 and r²SCAN, so part of their difference is one of structure.", "In HSE06 the valence band of amorphous Al₂O₃ reaches into the gap of ZnO, to 0.23 eV, so a level or a Fermi level under that lies in that band.", "At a level outside the gap of ZnO, one of the two charges would in time give its carrier to those bands. It stays at the defect here, since this thin cell's gap is wider or its own atoms hold it."], "conventions": "Edges, levels and orbitals count from each functional's own valence edge of ZnO, where that layer comes nearest to the defect. A formation energy has the Fermi level there, and exchanges atoms with H₂ molecules. Atoms keep their numbers in the clean stack. The near atoms' places count from the defect's centre, with z across the layers. Each is at its periodic image nearest that, so a bond may cross the cell's edge. An IAO charge is an atom's charge in our DFT code's intrinsic atomic orbitals. A distortion includes any shift of whole layers against each other, which so small a cell can exaggerate.", "band_edges_eV": {"HSE06": {"ZnO": {"valence": 0.0, "conduction": 2.52}, "amorphous Al₂O₃": {"valence": 0.23, "conduction": 5.67}}, "HISS": {"ZnO": {"valence": 0.0, "conduction": 3.44}, "amorphous Al₂O₃": {"valence": 0.15, "conduction": 6.65}}, "TASK": {"ZnO": {"valence": 0.0, "conduction": 2.21}, "amorphous Al₂O₃": {"valence": 0.03, "conduction": 6.15}}, "r²SCAN": {"ZnO": {"valence": 0.0, "conduction": 1.24}, "amorphous Al₂O₃": {"valence": 0.12, "conduction": 4.49}}, "G₀W₀ from HSE06, in the bulk crystal, on HSE06's scale, with no like correction to the defect's levels": {"known_error": "G₀W₀'s edges aren't shown to be better than the hybrids'. It has no vertex terms or vibrations, its gap of Si is 1.41 eV, or 26% over the 1.12 measured at room temperature, and a start from r²SCAN made seven crystals' gaps 6 to 15% narrower.", "ZnO": {"valence": -1.18, "conduction": 2.63}}}, "lowest held charges as the Fermi level rises through the gap of ZnO": {"HSE06": ["+1"], "HISS": ["+1"], "TASK": ["+1", "−1"], "r²SCAN": ["+1"]}, "charge_transition_levels": [{"charges": "+1/0", "eV": {"HSE06": 4.26, "HISS": 4.97, "TASK": 3.23, "r²SCAN": 3.01}, "against ZnO": {"over the conduction edge": ["HSE06", "HISS", "TASK", "r²SCAN"]}, "in_HSE06": {"both_charges_can_be_the_lowest": false, "mass_weighted_distortion_angstrom_root_u": 5.9, "note": "The two charges differ in their bonds, so the distortion and any relaxation energy include that rebonding, which may have a barrier.", "from the edges of ZnO, eV": {"over_valence": 4.26, "under_conduction": -1.74}, "from the edges of amorphous Al₂O₃, eV": {"over_valence": 4.03, "under_conduction": 1.41}, "at the fixed atoms of charge 0": {"vertical_level_eV": -0.08, "relaxation_energy_eV": 4.34}, "eV in a cell of twice the area": 4.24}}, {"charges": "+1/−1", "eV": {"HSE06": 3.16, "HISS": 3.8, "TASK": 2.18, "r²SCAN": 2.1}, "against ZnO": {"over the conduction edge": ["HSE06", "HISS", "r²SCAN"], "in the gap": ["TASK"]}, "in_HSE06": {"both_charges_can_be_the_lowest": true, "mass_weighted_distortion_angstrom_root_u": 7.4, "note": "The two charges differ in their bonds, so the distortion and any relaxation energy include that rebonding, which may have a barrier.", "from the edges of ZnO, eV": {"over_valence": 3.16, "under_conduction": -0.64}, "from the edges of amorphous Al₂O₃, eV": {"over_valence": 2.93, "under_conduction": 2.51}, "eV in a cell of twice the area": 3.15}}, {"charges": "0/−1", "eV": {"HSE06": 2.05, "HISS": 2.63, "TASK": 1.14, "r²SCAN": 1.18}, "against ZnO": {"in the gap": ["HSE06", "HISS", "TASK", "r²SCAN"]}, "in_HSE06": {"both_charges_can_be_the_lowest": false, "mass_weighted_distortion_angstrom_root_u": 3.1, "from the edges of ZnO, eV": {"over_valence": 2.05, "under_conduction": 0.47}, "from the edges of amorphous Al₂O₃, eV": {"over_valence": 1.82, "under_conduction": 3.62}, "at the fixed atoms of charge 0": {"vertical_level_eV": 3.01, "relaxation_energy_eV": 0.95}, "at the fixed atoms of charge −1": {"vertical_level_eV": 1.18, "relaxation_energy_eV": 0.88}, "eV in a cell of twice the area": 2.07}}], "U = E(q+1) + E(q−1) − 2E(q), in eV, by q": {"0": {"HSE06": -2.21, "HISS": -2.33, "TASK": -2.09, "r²SCAN": -1.83}}, "charge_states": [{"charge": "+1", "formation_energy_eV": {"HSE06": -1.66, "HISS": -2.24, "r²SCAN": -0.66}, "in_HSE06": {"net_spin_moment_mu_B": 0, "atoms": [{"atom": "H254", "bonds_angstrom": {"O79": 0.97}, "iao_charge": 0.33}, {"atom": "Zn19", "bonds_angstrom": {"O112": 1.867, "O95": 1.907, "O89": 1.914}, "bond_angles_degrees": [116.4, 119.4, 121.3], "iao_charge": 1.43, "iao_charge_in_the_clean_stack": 1.44}, {"atom": "O79", "bonds_angstrom": {"H254": 0.97, "Zn33": 2.068, "Zn25": 2.075, "Zn29": 2.078}, "bond_angles_degrees": [81.5, 82.7, 86.9, 116.8, 118.0, 121.6], "iao_charge": -1.14, "iao_charge_in_the_clean_stack": -1.45}], "new_bonds_angstrom": {"O79–H254": 0.97}, "broken_bonds_angstrom": {"Zn19–O79": 2.95}, "largest_move_of_a_host_atom_angstrom": {"within 5 Å": 0.51, "beyond": 0.19}, "included_correction_for_periodic_images_eV": 0.07, "near_atoms_angstrom": {"H254": [0.22, -1.83, -0.42], "Zn41": [-0.92, -0.81, 1.66], "O79": [0.7, -1.56, -1.23], "Zn25": [-1.14, -0.69, -1.64], "Zn33": [2.01, -0.73, 0.14], "O71": [1.87, 1.2, 0.0], "O86": [-0.95, 1.16, 1.65], "O70": [-0.99, 1.24, -1.62], "O72": [-1.87, -1.44, 0.02], "O87": [0.96, -1.47, 1.64], "Zn30": [0.9, 1.83, -1.59], "Zn48": [0.92, 1.79, 1.63], "Zn40": [-1.9, 1.81, 0.06], "O98": [1.88, 1.09, 3.17], "Zn35": [-3.76, -0.82, 0.08], "Zn51": [1.94, -0.89, 3.26], "O95": [1.8, 1.25, -3.22], "Zn29": [0.93, -3.58, -1.63], "Zn19": [2.0, -0.59, -3.68], "O89": [3.68, -1.4, -3.26], "O112": [0.85, -1.35, -4.95]}}, "change of HSE06's formation energy in a cell of twice the area, eV": 0.02, "higher_forms_without_the_electronic_search": {"r²SCAN": [{"eV_higher": 0.08, "net_spin_moment_mu_B": 0, "new_bonds_angstrom": {"O71–H254": 0.97}, "broken_bonds_angstrom": {"Zn30–O71": 2.83}}, {"eV_higher": 0.13, "net_spin_moment_mu_B": 0, "new_bonds_angstrom": {"O71–H254": 0.97}, "broken_bonds_angstrom": {"Zn38–O71": 2.74}}, {"eV_higher": 0.2, "net_spin_moment_mu_B": 0, "new_bonds_angstrom": {"O71–H254": 0.98}, "broken_bonds_angstrom": {"Zn38–O71": 2.53}}]}}, {"charge": "0", "formation_energy_eV": {"HSE06": 2.6, "HISS": 2.73, "r²SCAN": 2.35}, "in_HSE06": {"net_spin_moment_mu_B": 1, "atoms": [{"atom": "H254", "bonds_angstrom": {}, "iao_charge": -0.17}], "largest_move_of_a_host_atom_angstrom": {"within 5 Å": 0.05, "beyond": 0.02}, "hirshfeld_spins": {"H254": 0.38, "O71": 0.07, "O86": 0.06, "O70": 0.06}, "hyperfine_couplings_MHz": [{"atom": "H254", "isotope": "H-1", "isotropic": 1131.9, "principal_values": [1131.3, 1132.0, 1132.5]}, {"atom": "O71", "isotope": "O-17", "isotropic": -40.3, "principal_values": [-63.5, -28.8, -28.7]}, {"atom": "O86", "isotope": "O-17", "isotropic": -38.2, "principal_values": [-59.1, -27.9, -27.8]}, {"atom": "O70", "isotope": "O-17", "isotropic": -35.8, "principal_values": [-56.0, -25.7, -25.6]}], "localised_orbitals": [{"eV": 0.28, "spin": "up", "filling": 1.0, "share_on_the_near_atoms": 0.79, "largest_shares": {"H254": 0.31, "O71": 0.08, "O70": 0.07, "O86": 0.07}}, {"eV": 2.75, "spin": "down", "filling": 0.0, "share_on_the_near_atoms": 0.7, "largest_shares": {"H254": 0.31, "O71": 0.05}}], "included_correction_for_periodic_images_eV": 0.0, "near_atoms_angstrom": {"H254": [0.0, 0.0, 0.0], "Zn41": [-0.89, -0.84, 1.59], "Zn25": [-0.93, -0.8, -1.59], "Zn33": [1.85, -0.84, -0.03], "O71": [1.88, 1.17, -0.02], "O86": [-0.96, 1.17, 1.67], "O70": [-0.99, 1.21, -1.64], "O72": [-1.91, -1.48, 0.01], "O79": [0.94, -1.46, -1.69], "O87": [0.98, -1.51, 1.64], "Zn48": [0.93, 1.76, 1.6], "Zn30": [0.9, 1.81, -1.62], "Zn40": [-1.89, 1.79, 0.02], "O98": [1.87, 1.09, 3.16], "Zn35": [-3.76, -0.83, 0.05], "Zn51": [1.94, -0.89, 3.22], "Zn19": [1.83, -0.77, -3.33]}}, "change of HSE06's formation energy in a cell of twice the area, eV": 0.0}, {"charge": "−1", "formation_energy_eV": {"HSE06": 4.65, "HISS": 5.36, "r²SCAN": 3.53}, "in_HSE06": {"net_spin_moment_mu_B": 0, "atoms": [{"atom": "H254", "bonds_angstrom": {"Zn41": 1.829, "Zn25": 1.842, "Zn33": 1.857}, "bond_angles_degrees": [107.5, 108.1, 108.2], "iao_charge": -0.58}], "new_bonds_angstrom": {"Zn25–H254": 1.84, "Zn33–H254": 1.86, "Zn41–H254": 1.83}, "largest_move_of_a_host_atom_angstrom": {"within 5 Å": 0.19, "beyond": 0.07}, "localised_orbitals": [{"eV": 1.6, "spin": "both", "filling": 1.0, "share_on_the_near_atoms": 0.85, "largest_shares": {"H254": 0.32, "O72": 0.08, "O79": 0.07, "O87": 0.07}}], "included_correction_for_periodic_images_eV": 0.1, "near_atoms_angstrom": {"H254": [-0.01, -0.15, 0.0], "Zn41": [-0.85, -0.82, 1.48], "Zn25": [-0.88, -0.79, -1.49], "Zn33": [1.72, -0.82, -0.03], "O71": [1.94, 1.21, -0.03], "O86": [-0.99, 1.21, 1.72], "O70": [-1.01, 1.25, -1.69], "Zn48": [0.91, 1.7, 1.56], "Zn40": [-1.85, 1.73, 0.02], "Zn30": [0.89, 1.76, -1.61], "O79": [0.98, -1.54, -1.78], "O72": [-2.0, -1.57, 0.0], "O87": [1.01, -1.6, 1.7], "O98": [1.87, 1.08, 3.16], "Zn51": [1.94, -0.91, 3.22], "Zn35": [-3.79, -0.85, 0.04], "Zn19": [1.84, -0.78, -3.35]}}, "change of HSE06's formation energy in a cell of twice the area, eV": 0.02, "higher_forms_without_the_electronic_search": {"HSE06": [{"eV_higher": 0.04, "net_spin_moment_mu_B": 0, "new_bonds_angstrom": {"Zn35–H254": 1.87, "Zn41–H254": 1.92, "Zn49–H254": 1.78}, "broken_bonds_angstrom": {"Al176–O207": 2.71}}], "r²SCAN": [{"eV_higher": 0.03, "net_spin_moment_mu_B": 0, "new_bonds_angstrom": {"Zn30–H254": 1.84, "Zn40–H254": 1.85, "Zn48–H254": 1.8}}]}}], "agreement_of_the_functionals": {"formation_energies_of_one_sign": "3 of 3"}, "run_times": ["r²SCAN relaxation in our DFT code, 25 runs (253 to 254 atoms): 65 to 318 s each on 16 vCPUs (AMD EPYC, AMD EPYC 9755, Intel Xeon).", "search of the defect's forms with the learned potential PET-MAD, 2 runs (254 atoms): 270 to 336 s each on 16 vCPUs (Intel Xeon).", "r²SCAN single point with a search for lower states in our DFT code, 4 runs (253 to 254 atoms): 106 to 646 s each on 16 vCPUs (AMD EPYC, Intel Xeon).", "r²SCAN rough single points on the proposed forms in our DFT code, 5 runs (254 atoms): 89 to 156 s each on 16 vCPUs (AMD EPYC, AMD EPYC 9R45, Intel Xeon, Intel Xeon 6975P-C).", "relaxations with a learned potential, and not DFT, 6 runs (254 atoms): 7 to 22 s each on one shared H100.", "HSE06 relaxation in our DFT code, 6 runs (253 to 254 atoms): 237 to 936 s each on 16 vCPUs (AMD EPYC, Intel Xeon, Intel Xeon 6975P-C).", "HSE06 single point with a search for lower states in our DFT code (253 atoms): 45 s on one H200.", "HSE06 single point with a search for lower states in our DFT code, 6 runs (254 atoms): 564 to 1,221 s each on 32 vCPUs (AMD EPYC, AMD EPYC 9755, Intel Xeon).", "HISS single point with a search for lower states in our DFT code, 3 runs (254 atoms): 610 to 1,225 s each on 32 vCPUs (AMD EPYC, Intel Xeon).", "HISS single point with a search for lower states in our DFT code (253 atoms): 56 s on one H200.", "TASK single point with a search for lower states in our DFT code, 4 runs (253 to 254 atoms): 144 to 439 s each on 16 vCPUs (AMD EPYC, Intel Xeon).", "HSE06 relaxation in our DFT code (506 atoms): 1,159 s on 60 vCPUs (Intel Xeon).", "HSE06 relaxation in our DFT code, 3 runs (507 atoms): 33 to 52 s each on one H100."]}